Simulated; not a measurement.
{"kind": "the pinning of a ferroelectric domain wall by a point defect", "material": "PbTiO₃", "phase": "the tetragonal perovskite (P4mm), whose non-polar parent is cubic", "condition": "a bulk crystal with a and b held at SrTiO₃'s measured lattice constant (doi:10.1007/s002690000103) and c relaxed, as in an epitaxial film", "wall": "180° wall on (110)", "defect": "a vacancy of Pb, with a charge of −2", "site": "at (0, 0, 0) of the non-polar parent's cell", "method": "Plane-wave PAW DFT at 0 K, with no applied field and no zero-point energy, in our DFT code, whose builds are named with the runs below. The main method is r²SCAN+rVV10, on whose forces the structures were relaxed. The periodic cell has 220 sites and two walls, and is 30 Å long. Its vectors are held at the clean cell's, midway through a step. The defect repeats every 9.9 Å along the wall, one to 91 Å², and every energy is for that area. A uniform background balances its charge, with no correction. Its images make a charged sheet, whose field can attract a wall that is more polarisable than a domain. One wall was put at 4 places, 2.8 Å apart. At each, the defect began on its own site, wherever the switching had carried that, and its diffusion wasn't searched. Deep in a domain the defect lies 9.7 Å or more from either wall. Each time DFT relaxed it, the learned potential PET-MAD then relaxed 11 shaken copies, and DFT tried the lowest other forms that it found, and those from the wall's other places, if any. A wall's stated distance leaves out any slide or lean of under a fifth of a step. At its lowest place, the host's moves and any empty site count from a clean cell whose wall lies only about there, which can shift them by 0.1 Å or more. A climbing elastic band joins each place to the next. It began on the clean wall's path, and on another too where PET-MAD found a lower one from other orders of the moving rows. The values in r²SCAN, PBEsol, LDA and HSE06 are single points on the main method's structures, which tend to agree better than separate relaxations would. In one test such points' barriers in the LDA and HSE06 changed by 15 mJ/m² with the cell's length, or about a fifth of a typical 180° wall's. Our DFT code's energies are on a shifted 2×2×1 k-mesh, at a cutoff of 540 eV (510 in HSE06). Its search for lower electronic states was on for each of those points, which were closed shells, without spin.", "numerical_checks": "For 55 cases in AlN, GaN and ZnO, a cell of 1.5 or 2 times the area, with longer columns, changed 54 bindings by 0.012 eV on average (7% of their mean size, and 0.15 eV at most, though some under 0.04 eV rose by half or more), and one by 0.22 eV, or 46% (GaN's N vacancy with a charge of +3, which took another form in the wider cell). But the barrier through the defect, less the clean wall's, fell in 46 of the 47 that have one, on average by about 100% of its mean size, and in nine enough to change its sign. For three defects in PbTiO₃, at 2.25 times the area, those two changes were 27% and 87%. For six at HfO₂'s Pbca wall, at twice the area, they were 7% and 104%, and for a charged vacancy the second changed sign. At another of HfO₂'s (010) walls three bindings fell by 8 to 38%, most for a charged vacancy that had held the wall partway through a step. So barriers, and such bindings, hold only for the cell that is named. Other walls of fluorites, and the niobates, hadn't been compared so. In 16 cases VASP's bindings on the same structures differed by 4% on average. Three times as many shaken copies changed none of 15 defects in AlN, HfO₂ and PbTiO₃ by over 1 meV, but shakes can miss a lower form altogether. Only fluorites can have had such starts, and the method says if they did. ", "series": ["The 180° wall on (110), in PbTiO₃, a bulk crystal with a and b held at SrTiO₃'s measured lattice constant (doi:10.1007/s002690000103) and c relaxed, as in an epitaxial film, with a defect at (0, 0, 0) of the non-polar parent's cell, in a supercell of 220 sites, changing the defect"], "lab_check": "No measured barrier or binding energy was found, nor any directly measured wall energy, so those are unchecked. The check on walls' widths was missed. In the main method PbTiO₃'s 90° wall has a width 2ξ of 3.5 Å, against 10 to 15 Å imaged at room temperature (65 to 77% less), and its energy of 70 mJ/m² is 40% above an estimate from those images (both as quoted in arXiv:cond-mat/0109257). Its 180° wall on SrTiO₃'s lattice goes from −90% to +90% in 1.4 cells, against 2 to 3 (arXiv:2209.01912). BaTiO₃'s 90° wall couldn't be compared, since its unstrained tetragonal phase is unstable at 0 K. PbTiO₃'s c/a is 1.086 in the main method and 1.167 in plain r²SCAN, against 1.064 at room temperature (2 and 10% more; doi:10.1107/S2052520616005114). Fe paired with an oxygen vacancy pins walls more than Nb does, as the hardening of PZT suggests (PMC5458888).", "frame": "The wall lies in the xy plane, with the domain A above it and B below, and a step moves it upwards, so that B grows. From the non-polar parent, A's cations are shifted against its anions towards +x, and B's towards −x, and at a 90° wall both towards +z as well. A row is a line of atoms along x.", "meanings": "The binding energy is how far the lowest of the wall's places lies below the defect deep in the domain that it prefers. It's about zero or negative for a defect that repels the wall. The highest climb is the largest rise from any place to a later one as the wall passes, where steps beyond those calculated are taken to have the clean barrier.", "binding_energy_eV": {"r²SCAN+rVV10": 0.108, "r²SCAN": 0.109, "PBEsol": 0.1, "LDA": 0.111, "HSE06": 0.117}, "energy_deep_in_B_less_that_deep_in_A_eV": {"r²SCAN+rVV10": 0.0, "r²SCAN": 0.0, "PBEsol": 0.0, "LDA": 0.0, "HSE06": -0.001}, "clean_wall's_barrier_eV": {"r²SCAN+rVV10": 0.339, "r²SCAN": 0.353, "PBEsol": 0.33, "LDA": 0.373, "HSE06": 0.432}, "barrier_of_the_step_through_the_defect_upwards_and_downwards_eV": {"r²SCAN+rVV10": [0.26, 0.261], "r²SCAN": [0.269, 0.269], "PBEsol": [0.25, 0.25], "LDA": [0.261, 0.263], "HSE06": [0.326, 0.326]}, "highest_climb_to_pass_the_defect_upwards_and_downwards_eV": {"r²SCAN+rVV10": [0.448, 0.448], "r²SCAN": [0.463, 0.462], "PBEsol": [0.43, 0.43], "LDA": [0.484, 0.484], "HSE06": [0.549, 0.55]}, "agreement": "The methods agree on the sign of the defect's binding energy to the wall, and span 15% of the largest value. The methods agree on the sign of the barrier of the step through the defect, as the mean of its two directions, less the clean wall's, and span 29% of the largest value. The methods agree on the sign of the highest climb to pass the defect, in the harder direction, less the clean wall's barrier, and span 15% of the largest value.", "as_the_wall_passes": {"states": ["defect deep in A", "wall 4.1 Å below the defect", "top of band 1", "wall 1.4 Å below the defect", "top of band 2", "wall 1.4 Å above the defect", "top of band 3", "wall 4.1 Å above the defect", "defect deep in B"], "energies_eV": {"r²SCAN+rVV10": [0.0, -0.036, 0.177, -0.108, 0.152, -0.108, 0.177, -0.036, 0.0], "r²SCAN": [0.0, -0.037, 0.188, -0.109, 0.16, -0.109, 0.188, -0.037, 0.0], "PBEsol": [0.0, -0.034, 0.176, -0.1, 0.15, -0.1, 0.177, -0.034, 0.0], "LDA": [0.0, -0.038, 0.205, -0.109, 0.152, -0.111, 0.204, -0.038, 0.0], "HSE06": [0.0, -0.035, 0.242, -0.117, 0.208, -0.118, 0.241, -0.037, -0.001]}}, "in_r²SCAN+rVV10": {"clean_wall_energy_mJ_per_m2": 163, "single_domain": {"lattice_Å": {"a": 3.905, "c": 4.133}, "tensile_stress_GPa": {"a": 1.4, "c": 0.0}, "change_of_polarisation_as_the_wall_passes_by_Berry_phases_µC_per_cm2": 180.6}, "deep_in_A": {"a vacancy of Pb": {"distances_of_the_nearest_counter_ions_from_the_empty_site_Å": [2.65, 2.65, 2.66, 2.66, 2.81, 2.83]}, "furthest_move_of_a_host_atom": "O, by 0.15 Å"}, "deep_in_B": {"a vacancy of Pb": {"distances_of_the_nearest_counter_ions_from_the_empty_site_Å": [2.65, 2.65, 2.66, 2.66, 2.81, 2.82]}, "furthest_move_of_a_host_atom": "O, by 0.15 Å"}, "at_the_lowest_of_the_wall's_places": {"a vacancy of Pb": {"distances_of_the_nearest_counter_ions_from_the_empty_site_Å": [2.63, 2.68, 2.73, 2.76, 2.78, 2.82]}, "furthest_move_of_a_host_atom": "O, by 0.13 Å"}}, "from_the_last_filled_level_to_the_first_empty_one_on_the_k-mesh_deep_in_A_deep_in_B_and_at_the_lowest_place_eV": {"r²SCAN+rVV10": [2.22, 2.22, 2.22], "HSE06": [3.09, 3.09, 3.09], "with_the_walls_and_no_defect": {"r²SCAN+rVV10": 2.2, "HSE06": 3.07}}, "structure_in_r²SCAN+rVV10": {"about": "The atoms within 3.9 Å of the defect at the lowest of the wall's places, in Å from it.", "atoms": ["O -1.742 1.377 -1.403", "O -1.736 -1.498 -1.395", "O -1.860 1.344 1.471", "O 0.330 2.744 0.032", "O 0.347 -0.060 -2.761", "O -1.859 -1.505 1.497", "O 0.196 -0.091 2.855", "O 0.338 -2.878 0.037", "O 2.367 1.312 1.421", "O 2.476 1.333 -1.358", "Ti -1.580 -0.041 2.702", "O 2.334 -1.501 1.469", "O 2.464 -1.452 -1.349", "Ti -1.944 -0.052 -2.629", "Ti -1.936 2.649 0.050", "Ti -1.921 -2.742 0.045", "Ti 2.105 -0.055 -2.667", "Ti 2.102 2.672 0.051", "Ti 2.118 -2.756 0.050", "Ti 2.488 -0.037 2.760", "Pb -0.079 2.669 -2.664", "Pb -0.076 -2.781 -2.678"]}, "run_times": ["r²SCAN+rVV10 relaxation of the unit cell in our DFT code, with starts or steps proposed by the learned potential PET-MAD, and its Berry phases, 2 runs (5 atoms): 31 to 37 s each on 8 vCPUs (AMD EPYC).", "r²SCAN+rVV10 relaxations and elastic bands of a clean wall in our DFT code, with starts or steps proposed by the learned potential PET-MAD (55 atoms): 868 s on 8 vCPUs (AMD EPYC).", "r²SCAN+rVV10 single points in our DFT code, with a search for lower electronic states (55 atoms): 294 s on 8 vCPUs (AMD EPYC).", "r²SCAN+rVV10 relaxations and elastic bands of the clean wall in the defect's cell, in our DFT code, with starts or steps proposed by the learned potential PET-MAD (220 atoms): 3,392 s on 32 vCPUs (AMD EPYC).", "r²SCAN+rVV10 relaxations of the defect with the wall at one place, in our DFT code, with starts or steps proposed by the learned potential PET-MAD, 6 runs (219 atoms): 234 to 424 s each on 16 vCPUs (AMD EPYC, Intel Xeon).", "r²SCAN+rVV10 relaxations in our DFT code, where the defect's forms at the wall's places differed, from each other's: 7 s on 16 vCPUs (AMD EPYC).", "r²SCAN+rVV10 elastic bands of one step of the wall, in our DFT code, with starts or steps proposed by the learned potential PET-MAD, 3 runs (219 atoms): 3,185 to 6,041 s each on 16 vCPUs (AMD EPYC, Intel Xeon).", "r²SCAN+rVV10 single points in our DFT code, with a search for lower electronic states, 2 runs (219 to 220 atoms): 1,422 to 3,826 s each on 16 vCPUs (AMD EPYC, Intel Xeon).", "r²SCAN single points in our DFT code, with a search for lower electronic states, 2 runs (219 to 220 atoms): 1,120 to 3,042 s each on 16 vCPUs (AMD EPYC, Intel Xeon).", "PBEsol single points in our DFT code, with a search for lower electronic states, 2 runs (219 to 220 atoms): 250 to 690 s each on 16 vCPUs (AMD EPYC).", "LDA single points in our DFT code, with a search for lower electronic states, 2 runs (219 to 220 atoms): 229 to 650 s each on 16 vCPUs (AMD EPYC).", "HSE06 single points in our DFT code, with a search for lower electronic states (220 atoms): 3,948 s on 32 vCPUs (AMD EPYC).", "HSE06 single points in our DFT code, with a search for lower electronic states (219 atoms): 270 s on one H100."]}